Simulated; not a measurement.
{"formula": "K2CoBr2Cl4", "space_group": "C2/m", "property": "relaxed structure and formation energy", "method": {"name": "r²SCAN+U+rVV10 (U = 2.3 eV on Co)", "program": "dft", "known_error": "On oxides and halides with a U in our tests, it missed measured formation enthalpies by 0.03 eV per atom and volumes by 2% on average. Its competing phases and elements may have used any of our builds. Put on one zero, their energies agreed within 0.13 meV per atom in nine of ten, but about one magnetic run in fifty ended in another state."}, "notes": ["A learned potential took the relaxation's first steps, and DFT finished it. No distortion of lower symmetry was looked for, except any that an order of spins or orbitals brings, so the crystal may be unstable against one.", "The hull is built from a list of measured and predicted phases of these elements, in the same method. Most of those were relaxed by a learned potential and then loosely by DFT, which in a few left the potential's cell as it was.", "The energies of the metals with a U, and of O₂, F₂ and Cl₂, each have a shift that is fitted to measured formation enthalpies.", "The states at the Fermi level are averaged over about 0.1 eV.", "The formation energy is relative to bcc K, Co's fitted energy, solid Br₂ and Cl₂'s fitted energy.", "Our list of phases has no other structure of this formula, so none was compared.", "r²SCAN+U+rVV10 can choose the wrong magnetic order, or give one to a crystal that really has none.", "With a U, an order of the d orbitals can distort a crystal far more than it really does."], "caution": "Some of these results are doubtful; see the notes after them.", "structure": {"cell": {"a": 11.647, "b": 6.972, "c": 6.959, "beta": 126.32}, "sites": [["K", "4i", 0.2495, 0, 0.751], ["Co", "2a", 0, 0, 0], ["Br", "4i", 0.2612, 0, 0.2654], ["Cl", "8j", 0.0009, 0.2311, 0.7714]], "relaxed_in": "r²SCAN+U+rVV10 (U = 2.3 eV on Co)", "before_relaxation": {"source": "a calculated one from the Alexandria database", "space_group": "I4/mmm", "cell": {"a": 7.163, "c": 9.584}, "sites": [["K", "4d", 0, 0.5, 0.25], ["Co", "2a", 0, 0, 0], ["Br", "4e", 0, 0, 0.2517], ["Cl", "8h", 0.2221, 0.2221, 0]]}}, "values": {"formation_energy_eV_per_atom": -1.225, "energy_above_hull_meV_per_atom": 144, "band_gap_eV": 0.0, "states_at_fermi_level_per_eV_per_atom": 0.29, "unenhanced_sommerfeld_coefficient_mJ_per_K2_per_mol_of_atoms": 0.68, "density_g_per_cm3": 3.2, "volume_Å3_per_atom": 25.29, "magnetic_order": "ferromagnetic", "kind_of_order_is_decided_in_this_method": false, "net_moment_μB_per_formula_unit": 1.01, "dimensions_of_bonding": 3, "is_polar": false, "nearest_neighbours_Å": {"Co–Cl": 2.27, "Co–Br": 2.45, "K–Cl": 3.39}, "neighbours": {"K": "8 Cl at 3.39 to 3.43 Å and 4 Br (1 at 3.46, 2 at 3.49 and 1 at 3.50 Å) [KCl₈Br₄ cuboctahedron]", "Co": "4 Cl at 2.27 Å and 2 Br at 2.45 Å [CoCl₄Br₂ octahedron]", "Br": "1 Co at 2.45 Å and 4 K (1 at 3.46, 2 at 3.49 and 1 at 3.50 Å)", "Cl": "1 Co at 2.27 Å and 4 K at 3.39 to 3.43 Å"}, "lowest_mixture_of_other_formulas": [{"formula": "KCoCl3", "space_group": "Pnma", "share_of_atoms": 0.556, "formation_energy_eV_per_atom": -1.556, "structure_is_by_analogy": true}, {"formula": "KBr2Cl", "space_group": "Pnma", "share_of_atoms": 0.444, "formation_energy_eV_per_atom": -1.134, "structure_is_from": "our own calculations"}], "energy_above_that_mixture_meV_per_atom": 144}, "notes_on_the_results": {"notes": ["The crystal's structure is within 0.1 Å of space group I4/mmm.", "The crystal's relaxation began in space group I4/mmm with 9 atoms in the primitive cell, and didn't keep that symmetry.", "The magnetic order is undecided, since the lowest states are too close to rank with confidence.", "The gap depends on the order: in r²SCAN+U+rVV10 and on the same k-points, another state, with opposed spins and no net moment, has a gap of 0.26 eV.", "Occupations of the d shells' natural orbitals, out of 1 for each spin, with U = 2.3 eV on Co: Co, majority 1.00 × 3, 0.83, 0.76 and minority 1.00 × 2, 0.33 × 2, 0.09.", "The electrons with a U may settle in several states, and this is the lowest that a search found in this cell. The orbitals with a U have less symmetry than the starting structure, and the atoms were free to follow.", "It has no gap, as the valence and conduction bands overlap, by at least 0.56 eV.", "The crystal comes out as a metal with its U, which suits insulators: a U favours moments, and an order of charges or orbitals that would open a gap can be missed."]}, "run_times": {"relaxation_and_ground_state": ["The learned potential PET-OMat, first guess at the structure, which DFT may not use (9 atoms): 9 s on 4 vCPUs (AMD EPYC).", "r²SCAN+U+rVV10 single point, 20 runs (9 atoms): from 7 s (24 k-points, spin-polarised, light settings) to 45 s (48 k-points, spin-polarised) on 4 vCPUs (Intel Xeon), summing to 6.0 min.", "r²SCAN+U+rVV10 single point, 16 runs (spin-polarised): from 7 s to 39 s (both of those: 18 atoms, 48 k-points, light settings) on 16 vCPUs, summing to 5.1 min.", "r²SCAN+U+rVV10 search for the lowest filling of the orbitals, 3 runs (9 atoms, 16 k-points, spin-polarised, light settings): 24 s to 6.5 min each on 4 vCPUs (Intel Xeon), summing to 11 min.", "r²SCAN+U+rVV10 search for the lowest filling of the orbitals (18 atoms, 12 k-points, spin-polarised, light settings): 4.9 min on 16 vCPUs (Intel Xeon).", "r²SCAN+U+rVV10 relaxation, 10 runs (spin-polarised): from 14 s (9 atoms, 75 k-points, 7 steps) to 10 min (18 atoms, 224 k-points, 8 steps) on 16 vCPUs (Intel Xeon), summing to 23 min.", "r²SCAN+U+rVV10 single point with band energies, 4 runs (9 atoms, 420 k-points, spin-polarised): from 19 s (bands at 34 k-points) to 34 s (bands at 290 k-points) on 16 vCPUs (Intel Xeon), summing to 1.8 min.", "Together these used 10 vCPU-hours."]}}